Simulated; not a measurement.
{"formula": "MgAgSb", "space_group": "I-4c2", "property": "point defect", "of": {"defect": "interstitial H"}, "method": {"name": "DD-RSH-CAM supercell at one k-point, with the atoms held where r²SCAN left them after a search in PBEsol, and corrected for its size", "program": "VASP 6.6.1, with our DFT code for the band gap and the permittivities, and pydefect 0.10.1 for the correction", "known_error": "Hydrogen's levels were 0.13 eV from measured ones on average in eight semiconductors."}, "notes": ["Charges from +1 to −1 were calculated, in a supercell of 96 atoms whose images lie 13.0 Å apart. There, at one mean-value k-point, away from Γ, VASP relaxed eleven defect structures with PBEsol, and then, with r²SCAN, the best at each charge that the defect held. A relaxation stops, often at its first step in the second functional, once it is predicted to gain under 4 meV more in the first or 8 meV in the second, and that gain is counted. One that runs out of steps may have up to 50 meV left. The size correction (after Kumagai and Oba) uses a static permittivity of 31 to 32 by axis.", "Only its likeliest places were calculated, so a lower one may have been missed. Only the nearest neighbours are listed, so longer bonds may be left out.", "A shallow level's depth isn't the hybrid's own, since the model takes its mass and permittivity from the study in r²SCAN."], "caution": "Some of these results are doubtful; see the notes after them.", "structure": {"cell": {"a": 9.221, "c": 12.653}, "sites": [["Mg", "16i", 0.0276, 0.2809, 0.1133], ["Ag", "4a", 0, 0, 0.25], ["Ag", "4b", 0, 0, 0], ["Ag", "8e", 0.2801, 0.2801, 0.25], ["Sb", "16i", 0.0267, 0.2661, 0.3832]], "relaxed_in": "r²SCAN", "starting_structure": "a measured one from the Crystallography Open Database"}, "values": {"host_band_gap_eV": 0.15, "stable_charges": [1, 0], "transition_levels": [{"charges": "+1/0", "above_valence_band_eV": 0.15, "below_conduction_band_eV": 0.0, "kind": "shallow donor"}]}, "ground_state": {"method": "r²SCAN", "program": "our DFT code", "energy_above_hull_meV_per_atom": 23, "magnetic_order": "none"}, "notes_on_the_results": {"notes": ["VASP then ran DD-RSH-CAM on two of the defect's structures and on the perfect cell, with the atoms held. Those are the states that were stable in r²SCAN or might become so, and the hybrid hasn't tested any other charge. The valence-band top is the perfect cell's highest level, moved by r²SCAN's step from its k-point to the true top, and the gap of 0.2 eV is DD-RSH-CAM's by our DFT code. These values leave out spin–orbit coupling, which hardly changes the ground state's gap. DD-RSH-CAM's share of exact exchange falls from 100% at short range to 5% at long range, which is the inverse of the crystal's electronic permittivity, and is half way between at 0.4 Å.", "As the Fermi level rises through the gap, the defect's charge goes from +1 to 0. (+1/0) is shallow: no deeper state of its electron was found, and a hydrogen-like model with a calculated band mass of 0.27 free-electron masses binds it by under 0.01 eV. No negative state was found to be stable in the gap (though the crossing (+1/−1) lies only 0.08 eV inside the conduction band).", "Counting from the valence-band top, the study from r²SCAN's energies, in HSE06's gap of 0.3 eV, has (+1/−1) at 0.27 eV. That puts (+1/−1) 0.02 eV below HSE06's conduction-band bottom.", "At a charge of +1, it has 1 Sb at 1.85 Å, 1 Ag at 1.94 Å and 1 Mg at 2.05 Å.", "Another form of this crystal is 3 meV per atom lower, so this one may be unstable to a distortion that this supercell can't hold.", "The remaining notes are on the crystal's structure and ground state.", "In r²SCAN, a gap as narrow as this crystal's is often half the real one, or less."]}, "run_times": {"this_property": ["Our DFT code, r²SCAN DFPT permittivity and Born charges with their ground state (24 atoms, 75 k-points, 8×8×8 k-mesh for the density and further k-points of its own for the field's response): 20 min on 16 vCPUs (Intel Xeon).", "Our DFT code, RPA@r²SCAN dielectric matrix at one q-point with its ground state (24 atoms, 1 k-point, 2,244 empty bands, 100 eV screening cutoff): 3.8 min on 16 vCPUs (Intel Xeon).", "Our DFT code, DD-RSH-CAM single point (24 atoms, 3×3×3 k-mesh): 4.5 min on 16 vCPUs (Intel Xeon).", "Our DFT code, DD-RSH-CAM's screened stand-in single point with band energies, 3 runs (24 atoms, 3×3×3 k-mesh): from 1.9 min (bands at 4 k-points) to 16 min (bands at 10 k-points) on 32 vCPUs, summing to 21 min.", "Our DFT code, r²SCAN single point (24 atoms, 16 k-points): 24 s on 4 vCPUs (Intel Xeon).", "Our DFT code, HSE06 single point with band energies, 3 runs (24 atoms, 3×3×3 k-mesh): from 3.2 min (bands at 4 k-points) to 5.4 min (bands at 10 k-points) on 32 vCPUs (Intel Xeon), summing to 14 min.", "Our DFT code, r²SCAN single point with band energies (24 atoms, 75 k-points, bands at 4 k-points): 71 s on 4 vCPUs (Intel Xeon).", "Our DFT code, r²SCAN DFPT Γ-point phonons, permittivity and Born charges with their ground state (24 atoms, 75 k-points, 8×8×8 k-mesh for the density and further k-points of its own for the field's response): 21 min on 16 vCPUs (Intel Xeon).", "pydefect, finite-size charge corrections, 13 runs: 1 to 4 s each on 4 vCPUs (AMD EPYC), summing to 21 s.", "Its runs, timed or not, include those on the perfect crystal, and the semilocal search for the defect's structures."]}}